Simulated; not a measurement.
{"formula": "CaMg(CO3)2", "space_group": "R-3", "property": "band gap under pressure", "method": {"name": "r²SCAN, from cells of slightly less and more volume with the shape and atoms relaxed, at 0 K", "program": "dft", "known_error": "In our tests of r²SCAN on nine mostly stiff crystals without moments, the gap's dE/d ln V was on average 1.0 eV from the measured one and its dE/dP 7 meV per GPa, though a soft crystal's error per GPa can be many times that."}, "notes": ["The remaining notes are on the crystal's structure and ground state.", "The gap in r²SCAN is typically 20 to 30% too narrow, by our tests."], "values": {"gap_slope_with_pressure_meV_per_GPa": 15.0, "gap_slope_with_log_volume_eV": -1.42, "least_direct_gap_slope_with_log_volume_eV": -1.01, "hydrostatic_bulk_modulus_GPa": 94.6}, "measured": ["The measured bulk modulus is 94 GPa, at room temperature, by x-ray diffraction under pressure, on a single crystal (Merlini et al., 2016).", "Crystals usually soften as they warm, so a modulus that is measured at room temperature tends to lie below the true one at 0 K.", "Measured: bulk modulus 94.1 GPa (dolomite, single crystal, high-pressure single-crystal X-ray diffraction)."], "structure": {"cell": {"a": 4.81, "c": 15.938}, "sites": [["Ca", "3a", 0, 0, 0], ["Mg", "3b", 0, 0, 0.5], ["C", "6c", 0, 0, 0.2427], ["O", "18f", 0.0344, 0.2827, 0.2437]], "relaxed_in": "r²SCAN", "starting_structure": "a measured one from the Crystallography Open Database"}, "ground_state": {"method": "r²SCAN", "program": "dft", "energy_above_hull_meV_per_atom": 0, "band_gap_eV": 5.87, "magnetic_order": "none"}, "notes_on_the_results": {"notes": ["With 2% less and more volume (steps of 0.02 in ln V), and the shape and atoms relaxed, the pressure changes by +1.98 and −1.81 GPa, which is a bulk modulus of 94.6 GPa. Each 1% of volume changes a by 0.20% and c by 0.60%.", "The r²SCAN gap changes by +26 meV when squeezed and by −30 meV when stretched, so dE/d ln V is −1.42 eV and dE/dP is 15.0 meV per GPa.", "The least direct gap changes by +20 meV when squeezed and by −21 meV when stretched, so its dE/d ln V is −1.01 eV and its dE/dP is 10.7 meV per GPa."]}, "run_times": {"this_property": ["r²SCAN relaxation in a fixed cell, 5 runs (10 atoms, 432 k-points): from 6 s (1 step) to 32 s (6 steps) on 16 vCPUs, summing to 77 s.", "r²SCAN single point with band energies, 3 runs (10 atoms, 98 k-points, bands at 54 k-points): 5 s each on 4 vCPUs (AMD EPYC), summing to 15 s.", "Together these used 22 vCPU-minutes."]}}